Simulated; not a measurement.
{"formula": "C8H6Br2HgN4", "space_group": "P2_1/c", "property": "orbital make-up of the electronic states", "method": {"name": "r²SCAN+rVV10, with Löwdin's projections of the states", "program": "our DFT code", "known_error": "In our tests on 61 crystals, our DFT code and VASP agreed within 0.05 eV on a centre and 1 point on a share nine times in ten, but another choice of orbitals often changes a share by 10 to 60% of itself, and typically moves a centre by 0.1 eV, or by 0.3 for an early metal's d and 0.7 for a metal's p."}, "notes": ["Our DFT code projects the states on free atoms' orbitals, made orthogonal by Löwdin's method, and our own script averages over energy, so counts and shares are approximate.", "A shell's centre is the mean energy of the middle 80% of its filled states, over all its element's atoms, and its marks are the means around their 10% and 90% points. Its count includes its share of the bonds, so a formally empty shell has one too.", "What a shell has below the lowest energy that is counted, as in the 2s bands of N, O and F, is left out, so its count can be short.", "Energies are from the valence-band top, and states are counted down to −12 eV, or −17 for Hg 5d. A shell may have gaps between its marks, so its centre is a mean and needn't be a level. Weight in a distant band can pull a mark far out, and the centre too.", "The shares of the highest filled and the lowest empty state are means over any states that are degenerate with them. Those within 0.3 eV can differ, since a flatter band nearby can outweigh that state.", "The rest of the states lies in shells that aren't named, such as most elements' outer s, or in no orbital, as between the atoms. Most metals' empty p shells aren't projected on, so their neighbours' counts and shares take in part of that weight.", "These states are calculated without spin–orbit coupling, which would split Br 4p and Hg 5d.", "The remaining notes are on the crystal's structure and ground state.", "The gap in r²SCAN+rVV10 is typically 20 to 30% too narrow, by our tests."], "structure": {"cell": {"a": 10.716, "b": 3.947, "c": 12.744, "beta": 93.95}, "sites": [["Hg", "2a", 0, 0, 0], ["C", "4e", 0.2466, 0.2096, 0.3494], ["C", "4e", 0.3239, 0.0001, 0.9944], ["C", "4e", 0.3682, 0.1531, 0.3212], ["C", "4e", 0.4457, 0.0623, 0.967], ["N", "4e", 0.2255, 0.1133, 0.9354], ["N", "4e", 0.4674, 0.2341, 0.8793], ["H", "4e", 0.166, 0.1108, 0.3031], ["H", "4e", 0.3057, 0.6453, 0.5639], ["H", "4e", 0.3858, 0.0124, 0.2504], ["Br", "4e", 0.0906, 0.5978, 0.1413]], "relaxed_in": "r²SCAN+rVV10", "starting_structure": "a measured one from the Crystallography Open Database"}, "values": {"filled_shells": {"Hg 5d": {"electrons_per_atom": 9.9, "centre_eV": -5.54, "lower_mark_eV": -6.1, "upper_mark_eV": -4.1}, "C 2p": {"electrons_per_atom": 2.5, "centre_eV": -5.51, "lower_mark_eV": -9.4, "upper_mark_eV": -1.4}, "N 2p": {"electrons_per_atom": 3.4, "centre_eV": -4.13, "lower_mark_eV": -8.9, "upper_mark_eV": -1.0}, "H 1s": {"electrons_per_atom": 0.7, "centre_eV": -6.15, "lower_mark_eV": -9.1, "upper_mark_eV": -3.4}, "Br 4p": {"electrons_per_atom": 5.5, "centre_eV": -1.53, "lower_mark_eV": -3.9, "upper_mark_eV": -0.5}}, "shares_within_0.3_eV_of_the_valence_band_top_percent": {"Br 4p": 36, "N 2p": 30, "C 2p": 14, "Hg 5d": 8, "H 1s": 3, "the rest": 10}, "shares_within_0.3_eV_of_the_conduction_band_bottom_percent": {"C 2p": 55, "N 2p": 40, "Br 4p": 1, "the rest": 5}, "shares_of_the_highest_filled_state_percent": {"N 2p": 33, "Br 4p": 32, "C 2p": 13, "Hg 5d": 8, "H 1s": 2, "the rest": 11}, "shares_of_the_lowest_empty_state_percent": {"C 2p": 57, "N 2p": 36, "Br 4p": 1, "the rest": 6}}, "ground_state": {"method": "r²SCAN+rVV10", "program": "our DFT code", "energy_above_hull_meV_per_atom": 273, "magnetic_order": "none"}, "notes_on_the_results": {"notes": ["The remaining notes are on the crystal's structure and ground state.", "Its volume ends 5% smaller than in the measured structure from which it began. The calculation leaves out thermal and zero-point expansion."]}, "run_times": {"this_property": ["Our DFT code, r²SCAN+rVV10 single point with density of states (42 atoms, 63 k-points, 420-point k-mesh for the density of states): 91 s on 16 vCPUs (AMD EPYC)."]}}